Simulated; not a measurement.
{"film": "amorphous In–Ga oxide (In:Ga = 1:2)", "defect": "one added H", "method": "Plane-wave PAW DFT in VASP 6.6.1, with the potentials In_d, Ga_d_GW, Zn, O and H, at 450 eV, in a periodic amorphous cell of about 72 metal atoms, made self-consistent at the one k-point (¼, ¼, ¼). Each run begins with a rough one in PBEsol, which in a charged cell gives a BRMIX warning, as it starts from neutral atoms. Every run is a single point at a structure that r²SCAN relaxed in our DFT code, in a cell that a learned potential had quenched. A defect's structure is a minimum from a search about one site. It needn't be the lowest there, nor its charge the stable one. The cell has one defect for about 100 O, and a uniform background cancels any charge. Its O are matched to the perfect film's by the least movement, which also names any vacant site, and a distance from the defect is from the nearest of that site and its H. r²SCAN and LAK are meta-GGAs, and HSE06 is a screened hybrid. A shift is a core electron's binding energy, as XPS sees it, less its element's mean in the perfect cell. An initial-state shift has no hole, and is that of the depth of r²SCAN's 1s level, for the metals too. A shift with the hole comes from the cost in total energy of taking an electron from one atom's O 1s, In 3d, Ga 2p or Zn 2p shell and out of the cell, while the valence electrons relax, without spin, and the atoms and the other core electrons are held. That cost less the 1s level's depth is set against its mean over eight O, or two atoms of that metal, drawn at random from the perfect cell, and the difference is added to the initial-state shift. A defect's cell is aligned with the perfect one on the levels of the half of the atoms that lie furthest from the defect. The atoms described are any hydroxyl's O, the nearest metal to any H on metal and, where electrons are trapped, the nearby metal or pair of metals whose spheres gain most s electrons in r²SCAN. Beside an H, those must also match the metals that hold the electrons in our DFT code. If that leaves no O or no metal, the most changed one is added, which is that within 4 Å whose 1s level the defect moves most, up or down. In, Ga and Zn count as bonded to O within 2.65, 2.35 and 2.5 Å, and to H within 2.45, 2.2 and 2.25, and H to O within 1.3.", "film's_making": "The film is modelled by 8 cubic, periodic and stoichiometric cells of 180 atoms, with no surface and no hydrogen of their own. A learned potential cooled each from a melt, at 10 K/ps from 1,900 to 700 K, at no pressure. r²SCAN relaxed the cells to zero pressure, though a cube keeps a shear stress of about 1 GPa, and aged them: it put a vacancy (neutral, and +2) or a proton at each O, or a hydride beside each metal atom, relaxed, undid that and relaxed again, and kept any form that was over 0.04 eV lower with no O–O or metal–metal bond. A wider search can still find lower ones. A sputtered or ALD film isn't made so, and its structure may differ.", "known_errors": "An initial-state shift can have the wrong sign beside a defect: in our first 450 or so defects, r²SCAN's hole added 0.4 to 1.0 eV at a hydroxyl, and took 0.3 to 1.0 eV from a metal with trapped electrons, 0.2 ± 0.1 from a hydride's metal and 0.1 ± 0.2 from an O beside a vacancy. Beside a charged defect that was alone, with no free carriers, the shifts would be roughly 0.2 eV higher for each positive charge and lower for each negative one, which can be 100% of them, and that isn't added. The few drawn atoms leave the zero of the shifts with a hole unsure by about 0.04 eV, or 8% of a shift of 0.5 eV. In five defects' cells, a cutoff of 600 eV or four k-points moved r²SCAN's shifts by at most 0.01 eV, or 2% of their mean size. Between gases, such shifts were within about 5% of those of PySCF with all electrons, though each metal had only two or three gases. No larger cell was tried, and no second code has repeated a film.", "lab_check": "Against hydroxyls' measured O 1s shifts in eight crystalline hydroxides and oxyhydroxides, r²SCAN's were 14% (0.16 eV) off on average, mostly too small, which passes our bar of 25%. LAK's and HSE06's were 12% off. In amorphous InGaZnO₄, ZnGa₂O₄ and ZnAl₂O₄, seven separations of O 1s from a metal's line, less the same in that metal's own oxide, were 92% (0.23 eV) off in r²SCAN, which misses that bar, though the sources themselves scatter by 0.1 to 0.3 eV. The shifts of metal–metal bonds in GaSe and InSe had the right sign and were 33% too small, but are too few for a test. No shift at a vacancy or a hydride was checked.", "series": "XPS shifts: added H atoms in amorphous In–Ga oxide (In:Ga = 1:2)", "cell": {"name": "cell 8, site 147", "atoms_with_no_defect": "In24 Ga48 O108", "side_Å": 13.18, "film's_density_g/cm³": 5.82}, "charge": "+1", "hydrogen_is": "a hydroxyl", "atoms_within_4_Å_of_the_defect_or_described_below,_by_their_numbers_in_this_cell,_xyz_in_Å": "H 180: 0.00 0.00 0.00; O 136: -0.56 -0.40 -0.69; O 76: 1.49 0.54 1.27; Ga 67: -0.61 -2.25 -0.72; O 142: -0.72 2.41 -0.50; In 13: -0.69 1.10 -2.23; In 21: 2.21 -1.40 0.70; O 102: 0.46 -2.62 0.69; O 138: -1.14 0.77 2.68; In 20: -2.05 1.97 1.00; O 80: 2.50 -0.89 -1.44; O 147: 1.33 1.62 -2.18; Ga 25: 0.65 0.55 2.96; O 84: -3.19 0.78 -0.34; Ga 34: 2.54 2.11 1.22; O 109: -2.37 -2.71 -0.52; Ga 29: 3.03 0.96 -1.83; O 98: -0.21 -0.52 -3.63; O 112: -0.28 -2.99 -2.36; O 118: 1.02 -1.11 3.65; Ga 50: 0.18 3.95 -0.23; O 130: 1.35 3.55 1.23", "atoms": [{"line": "O 1s of atom 136", "is": "a hydroxyl's O", "neighbours_(and_how_many_O_each_metal_has)": "Ga at 1.85 Å (4 O), In at 2.15 Å (6 O); H at 0.974 Å", "from_the_defect_Å": 0.97, "in_the_perfect_film": "Ga at 1.80 Å (4 O), In at 2.10 Å (5 O), In at 2.31 Å (6 O)", "moved_from_there_Å": 0.3, "initial-state_shift_in_r²SCAN_eV": 1.06, "of_which_the_change_from_the_perfect_film_eV": 1.39, "shift_with_the_hole_eV": {"r²SCAN": 1.79, "LAK": 1.93, "HSE06": 1.81}}, {"line": "Ga 2p of atom 67", "is": "the most changed metal within 4 Å", "neighbours": "O at 1.81, 1.83, 1.83 and 1.85 Å; nearest metal Ga at 2.99 Å", "from_the_defect_Å": 2.44, "in_the_perfect_film": "O at 1.80, 1.83, 1.85 and 1.87 Å; nearest metal Ga at 3.02 Å", "moved_from_there_Å": 0.18, "initial-state_shift_in_r²SCAN_eV": 0.56, "of_which_the_change_from_the_perfect_film_eV": 0.43, "shift_with_the_hole_eV": {"r²SCAN": 0.63, "LAK": 0.65, "HSE06": 0.67}}], "other_atoms_within_4_Å": {"columns": "the atom (and its neighbours), its distance from the defect in Å, its initial-state shift in r²SCAN, and the change in that from the perfect film, in eV", "rows": ["O 76 (InGa2) 2.04 0.83 0.26", "O 142 (In2Ga) 2.56 -0.15 0.36", "In 13 (6 O, was 5 O) 2.58 0.08 0.40", "In 21 (5 O) 2.71 0.52 0.06", "O 102 (InGa2) 2.75 0.77 0.18", "O 138 (InGa2) 3.01 0.22 0.06", "In 20 (6 O) 3.02 -0.42 -0.14", "O 80 (In2Ga2) 3.02 0.38 0.03", "O 147 (InGa2) 3.02 -0.38 0.08", "Ga 25 (4 O) 3.08 0.30 0.10", "O 84 (In2Ga) 3.30 -0.79 -0.06", "Ga 34 (4 O) 3.52 0.57 0.10", "O 109 (InGa2) 3.64 0.58 0.21", "Ga 29 (5 O) 3.66 0.30 0.04", "O 98 (In3Ga) 3.68 0.23 0.01", "O 112 (InGa2) 3.82 0.62 0.11", "O 118 (Ga3) 3.95 0.48 0.08", "Ga 50 (4 O) 3.96 -0.03 0.13", "O 130 (Ga3) 3.99 0.68 0.11"]}, "initial-state_shifts_in_r²SCAN_of_the_cell's_107_O_other_than_a_hydroxyl's": {"mean_change_from_the_perfect_film_of_the_12_within_4_Å_eV": 0.12, "greatest_eV": {"here": 0.97, "at_the_same_sites_in_the_perfect_film": 0.97}, "number_over_+0.8_eV": {"here": 3, "at_the_same_sites_in_the_perfect_film": 3}}, "rough_addition_to_the_shifts_beside_the_defect_if_it_were_alone,_with_no_background_or_free_carriers,_as_a_point_charge_in_the_film's_calculated_static_permittivity_eV": 0.2, "mean_seconds_for_one_hole_on_16_vCPUs,_with_the_last_two_starting_from_r²SCAN's_orbitals": {"the start in PBEsol": 287, "r²SCAN": 416, "LAK": 598, "HSE06": 2925}, "run_times": ["r²SCAN ground state, with core levels and field gradients, in VASP, 2 runs (180 to 181 atoms): 735 to 852 s each on 16 vCPUs (AMD EPYC).", "single points with a core hole in r²SCAN, then LAK, then HSE06, in VASP, 2 runs (181 atoms): 4,188 to 4,268 s each on 16 vCPUs (AMD EPYC).", "LAK ground state, with core levels and field gradients, in VASP (181 atoms): 991 s on 16 vCPUs (Intel Xeon).", "HSE06 ground state, with core levels and field gradients, in VASP (181 atoms): 3,460 s on 16 vCPUs (AMD EPYC)."]}